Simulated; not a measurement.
{"what": "The least recoil energy that knocks Ga off a surface, as in sputtering and in the ion step of plasma atomic layer etching", "surface": "bare GaAs(110)", "kick": "It's given to the Ga atom, along the outward normal.", "series": "Other records change the material, its ending, the modifier, its coverage, the kicked atoms or the angle.", "method": "Born–Oppenheimer molecular dynamics in plane-wave PAW DFT, with r²SCAN in VASP, a cutoff of 400 eV and no dipole correction. It has a shifted 2×2 mesh, Gaussian smearing of 0.08 eV, whose free energy it follows, and the PAW files As and Ga_d.", "search": "The kicked atoms are given one common velocity, and the rest start still, at 0 K. Velocity Verlet moves them on VASP's forces, with no thermostat and a time step that keeps each move under about 0.1 Å. As bonds stretch, the electrons are solved again from spin-polarised starts, and a lower state is taken. A trial near the threshold then goes back to about where that state became the lower. The energy that it still gains is added to the outward motion of the kicked atoms and their ligands. A trial ends once the leading atom has turned back, or has come clear, with whatever it carries, by 2.5 Å more than the covalent radii's sum and at least 4 Å, or by 0.8 Å less once it's over the whole slab and pulled by under 0.2 eV/Å. One that does neither in 1.6 ps or 700 steps, or that nears the slab's next image, counts as not leaving. One that is clear counts as leaving if it has energy to spare. That is its kinetic energy along the normal, less the binding that remains and the numerical drift of the total energy, of which a hot molecule, or one with atoms that weren't kicked, is charged only its rise's share. The binding comes from the slab and the fragment calculated apart, each neutral and as it stands. Kicks are tried until one that takes it off and one that doesn't lie within 6%. That assumes that a stronger kick never does less, which can fail where the atom runs into others or can take them with it. Where that seemed likely, a weaker kick was tried too.", "limits": "This is one site and one direction, and counts only the first flight. What leaves is taken to be neutral, and the electrons stay in their lowest state that was found. Their total spin is free to change, which a real flight may be too quick for, and would then cost more. There are no vibrations, which would spread the threshold, and no spin–orbit coupling, which would lower it for a heavy open-shell atom. It isn't the ion energy at which sputtering begins, since an ion passes on only part of its energy, and that has to be turned outwards.", "check_against_measurements": "Three thresholds in r²SCAN were checked against electron-beam damage. A threshold's largest part is the energy to free an atom, which was checked by 24 elements' cohesive energies, without zero-point or spin–orbit terms. In r²SCAN those are a mean of 0.36 eV (6%) off, and the differences between elements 0.51 eV (25%), of which 94% have the right sign. The three thresholds meet the marks that were set beforehand, and those differences miss theirs, of 20%. Neither check has a surface of this sort, so it's unchecked.", "slab": "Ga₃₀As₃₀, over 135 Å². The slab was cut from the bulk crystal, with 5 atomic layers and a bare, relaxed back. The lowest 2 are held. Its lattice is r²SCAN+rVV10's, from our DFT code. Its free atoms were relaxed in r²SCAN in VASP, to a largest force of 0.02 eV/Å.", "threshold_in_r²SCAN": {"eV": 6.27, "between_eV": [5.967, 6.295], "found": "where the spare energy vanishes, by interpolation", "the_Ga_leaves_just_above_it_as": "Ga", "ratio_to_the_frozen_removal_energy": 1.09}, "the_kicked_atoms": {"about": "In r²SCAN, before the kick. Bonds are judged by distance, up to 1.25 times the covalent radii's sum, but none is counted between a compound's cations, and only one for an H on a non-metal. Bader's charges scatter by about 0.1 e between like atoms.", "kicked_mass_Da": 69.7, "depth_of_the_Ga_under_the_highest_atom_Å": 0.66, "bonds_to_the_rest_Å": {"Ga–As": [2.42, 2.42, 2.42]}, "Bader_charges_e": {"the_kicked_Ga": 0.64, "mean_of_the_atoms_that_hold_it": {"As": -0.64}}, "the_slab's_gap_on_these_k_points_eV": 1.73}, "frozen_removal_energy": {"about": "The energy to take the kicked atoms far away with every atom frozen, theirs and the slab's, as single points on the r²SCAN structure. The slab and the free atoms are each neutral, and each the lowest that a few starting spins led to. The other methods start from r²SCAN's electronic states, and only rVV10 has long-range dispersion. Nothing relaxes, so it's more than a desorption energy.", "eV": {"r²SCAN": 5.77, "r²SCAN+rVV10": 5.96, "PBEsol": 5.97, "RPBE": 4.84, "HSE06": 5.75}, "the_methods": "agree that it costs energy", "spread_eV": 1.12, "spread_%_of_r²SCAN's": 19.5, "moments_in_r²SCAN_μB": {"free Ga": 1, "the slab that is left": 1.0}}, "trials_in_r²SCAN": [{"kick_eV": 5.967, "outcome": "Ga comes clear, but would fall back", "after_fs": 235, "steps_calculated": 66, "highest_rise_Å": 5.06, "kinetic_energy_along_the_normal_eV": 0.37, "binding_that_remains_eV": 0.64, "spare_eV": -0.27, "gained_by_changes_of_spin_state_eV": 0.05, "drift_of_the_total_energy_%_of_the_kick": 0.0}, {"kick_eV": 6.295, "outcome": "Ga leaves", "after_fs": 213, "steps_calculated": 60, "highest_rise_Å": 5.17, "kinetic_energy_along_the_normal_eV": 0.7, "binding_that_remains_eV": 0.66, "spare_eV": 0.02, "gained_by_changes_of_spin_state_eV": 0.23, "drift_of_the_total_energy_%_of_the_kick": 0.2}, {"kick_eV": 6.641, "outcome": "Ga leaves", "after_fs": 184, "steps_calculated": 62, "highest_rise_Å": 5.03, "kinetic_energy_along_the_normal_eV": 1.11, "binding_that_remains_eV": 0.74, "spare_eV": 0.39, "gained_by_changes_of_spin_state_eV": 0.11, "drift_of_the_total_energy_%_of_the_kick": -0.3}, {"kick_eV": 8.374, "outcome": "Ga leaves", "after_fs": 142, "steps_calculated": 57, "highest_rise_Å": 5.06, "kinetic_energy_along_the_normal_eV": 2.82, "binding_that_remains_eV": 0.74, "spare_eV": 2.15, "gained_by_changes_of_spin_state_eV": 0.23, "drift_of_the_total_energy_%_of_the_kick": -0.9}], "least_energy_of_a_particle_that_could_give_the_kick": {"about": "By the kinematics of one elastic head-on collision, from the r²SCAN threshold. They hold only for one direct hit from behind the atom, as by an electron that has crossed a thin foil, and aren't thresholds for a plasma's ions.", "an_ion_eV": {"He": 30.5, "Ne": 9.0, "Ar": 6.77, "Kr": 6.32, "Xe": 6.92}, "an_electron_keV": 171.0}, "tests_of_the_method": {"The frozen removal energy in r²SCAN on a Γ-centred 3×3 mesh": {"eV": 5.75, "difference_eV": -0.01, "difference_%": -0.2}}, "structure": {"about": "In Å, with atoms counted from 0.", "cell": [[11.98, 0.0, 0.0], [0.0, 11.295, 0.0], [0.0, 0.0, 22.5]], "symbols": ["Ga", "Ga", "Ga", "Ga", "Ga", "Ga", "As", "As", "As", "As", "As", "As", "Ga", "Ga", "Ga", "Ga", "Ga", "Ga", "As", "As", "As", "As", "As", "As", "Ga", "Ga", "Ga", "Ga", "Ga", "Ga", "As", "As", "As", "As", "As", "As", "Ga", "Ga", "Ga", "Ga", "Ga", "Ga", "As", "As", "As", "As", "As", "As", "Ga", "Ga", "Ga", "Ga", "Ga", "Ga", "As", "As", "As", "As", "As", "As"], "positions": [[7.987, 0.396, 2.671], [7.987, 6.044, 2.671], [0.0, 0.397, 2.671], [0.0, 6.044, 2.671], [3.993, 0.396, 2.671], [3.993, 6.044, 2.671], [9.984, 1.584, 2.0], [9.984, 7.231, 2.0], [1.997, 1.584, 2.0], [1.997, 7.231, 2.0], [5.99, 1.583, 2.001], [5.99, 7.231, 2.0], [9.984, 2.787, 4.159], [9.984, 8.434, 4.158], [1.996, 2.787, 4.159], [1.997, 8.434, 4.158], [5.99, 2.787, 4.159], [5.99, 8.434, 4.159], [0.0, 4.211, 4.239], [0.0, 9.858, 4.238], [3.993, 4.21, 4.238], [3.994, 9.858, 4.238], [7.987, 4.21, 4.238], [7.987, 9.858, 4.238], [0.0, 5.648, 6.238], [0.0, 11.295, 6.238], [3.993, 5.647, 6.238], [3.993, 11.295, 6.238], [7.987, 5.648, 6.238], [7.987, 11.295, 6.238], [1.997, 7.088, 6.247], [1.997, 1.441, 6.246], [5.99, 7.089, 6.247], [5.99, 1.441, 6.247], [9.984, 7.088, 6.247], [9.984, 1.441, 6.247], [1.997, 8.445, 8.333], [1.997, 2.798, 8.334], [5.99, 8.445, 8.333], [5.99, 2.798, 8.334], [9.984, 8.446, 8.334], [9.984, 2.798, 8.334], [3.993, 9.867, 8.253], [3.993, 4.22, 8.253], [7.987, 9.867, 8.253], [7.987, 4.219, 8.253], [0.0, 9.867, 8.253], [0.0, 4.22, 8.254], [3.994, 0.4, 9.839], [3.994, 6.048, 9.839], [7.987, 0.4, 9.839], [7.987, 6.047, 9.839], [0.0, 0.4, 9.839], [0.0, 6.048, 9.839], [5.99, 1.592, 10.503], [5.99, 7.24, 10.503], [9.983, 1.593, 10.503], [9.984, 7.24, 10.504], [1.997, 1.592, 10.503], [1.997, 7.24, 10.502]], "held_atoms": [0, 1, 2, 3, 4, 5, 6, 7, 8, 9, 10, 11, 12, 13, 14, 15, 16, 17, 18, 19, 20, 21, 22, 23], "kicked_atoms": [48], "direction_of_the_kick": [0, 0, 1], "moves_of_over_0.2_Å_by_the_end_of_the_trial_at_6.295_eV": {"Ga 27": [0.0, -0.16, 0.2], "Ga 36": [0.18, 0.17, 0.09], "Ga 38": [-0.18, 0.17, 0.09], "As 42": [0.0, 0.39, 0.47], "Ga 48": [0.0, 0.09, 5.17], "As 54": [0.0, -0.21, 0.04], "As 58": [0.0, -0.22, 0.04]}}, "run_times": ["r²SCAN relaxation in VASP (60 atoms): 1,021 s on 32 vCPUs (AMD EPYC).", "single point in VASP (r²SCAN), 8 runs (59 to 60 atoms): 191 to 2,015 s each on 32 vCPUs (AMD EPYC).", "single points of a free atom or molecule in VASP, in several spin states (r²SCAN) (1 atoms): 47 s on 16 vCPUs (AMD EPYC).", "a leg of a r²SCAN trajectory in VASP, 14 runs (60 atoms): 2,265 to 6,488 s each on 32 vCPUs (AMD EPYC, Intel Xeon).", "single points in VASP (r²SCAN, r²SCAN+rVV10, PBEsol, RPBE), 2 runs (59 to 60 atoms): 390 to 657 s each on 32 vCPUs (AMD EPYC, Intel Xeon).", "single points of a free atom or molecule in VASP, in several spin states (r²SCAN, r²SCAN+rVV10, PBEsol, RPBE) (1 atoms): 77 s on 16 vCPUs (AMD EPYC).", "r²SCAN single point in VASP, with Bader's charges by critic2 (60 atoms): 197 s on 32 vCPUs (AMD EPYC).", "single points in VASP (r²SCAN, HSE06), 2 runs (59 to 60 atoms): 2,376 to 7,338 s each on 32 vCPUs (AMD EPYC, Intel Xeon).", "single points of a free atom or molecule in VASP, in several spin states (r²SCAN, HSE06) (1 atoms): 73 s on 16 vCPUs (AMD EPYC)."]}